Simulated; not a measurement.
{"formula": "Sr2ZnPdO5", "space_group": "Cmc2_1", "property": "point defect", "of": {"defect": "Pd on Zn's site"}, "method": {"name": "DD-RSH-CAM supercell at one k-point, with the atoms held where r²SCAN left them after a search in PBEsol, and corrected for its size", "program": "VASP 6.6.1, with our DFT code for the band gap and the permittivities, and pydefect 0.10.1 for the correction"}, "notes": ["Charges from +4 to 0 were calculated, in a supercell of 90 atoms whose images lie 10.3 Å apart. There, at one mean-value k-point, away from Γ, VASP relaxed 21 defect structures with PBEsol, and then, with r²SCAN, the best at each charge that the defect held. A relaxation stops, often at its first step in the second functional, once it is predicted to gain under 4 meV more in the first or 8 meV in the second, and that gain is counted. One that runs out of steps may have up to 50 meV left. The size correction (after Kumagai and Oba) uses a static permittivity of 12.5 to 17.6 by axis.", "Each charge's spin was chosen at a k-point that splits degenerate levels, and in PBEsol unless another came close there, so a higher one may be the true one. Only the nearest neighbours are listed, so longer bonds may be left out.", "The remaining notes are on the crystal's structure and ground state.", "The gap of an oxide of Zn, Cd, In or tetravalent Sn in r²SCAN is often half the real one."], "caution": "Some of these results are doubtful; see the notes after them.", "values": {"host_band_gap_eV": 2.94, "stable_charges": [2, 1, 0], "further_charges_may_be_stable": true, "transition_levels": [{"charges": "+2/+1", "above_valence_band_eV": 0.33, "below_conduction_band_eV": 2.61}, {"charges": "+1/0", "above_valence_band_eV": 2.45, "below_conduction_band_eV": 0.49}]}, "structure": {"cell": {"a": 3.28, "b": 14.184, "c": 10.296}, "sites": [["Sr", "4a", 0, 0.0998, 0], ["Sr", "4a", 0, 0.1297, 0.3717], ["Zn", "4a", 0, 0.4496, 0.2193], ["Pd", "4a", 0, 0.2174, 0.6521], ["O", "4a", 0, 0.0723, 0.6232], ["O", "4a", 0, 0.2745, 0.0289], ["O", "4a", 0, 0.2989, 0.2735], ["O", "4a", 0, 0.358, 0.678], ["O", "4a", 0, 0.4989, 0.3881]], "relaxed_in": "r²SCAN", "starting_structure": "a calculated one from the Alexandria database"}, "ground_state": {"method": "r²SCAN", "program": "our DFT code", "energy_above_hull_meV_per_atom": 63, "magnetic_order": "none"}, "notes_on_the_results": {"notes": ["VASP then ran DD-RSH-CAM on three of the defect's structures and on the perfect cell, with the atoms held. Those are the states that were stable in r²SCAN or might become so, with any other spin that lay lowest in PBEsol but that neither of the two could hold, and the hybrid hasn't tested any other charge. The valence-band top is the perfect cell's highest level, moved by r²SCAN's step from its k-point to the true top, and the gap of 2.9 eV is DD-RSH-CAM's by our DFT code. DD-RSH-CAM's share of exact exchange falls from 100% at short range to 18% at long range, which is the inverse of the crystal's electronic permittivity, and is half way between at 0.3 Å. Where a band edge is made of d levels whose shell isn't full, DD-RSH-CAM's gap can be far too wide: by 1 to 3 eV in the monoxides from MnO to NiO (Liu et al., 2020, J. Phys.: Condens. Matter 32, 015502). In our tests it is 0.7 eV too wide in TiO₂, whose shell is empty, and in LiCoO₂, whose cobalt has no moment, it is 6.5 eV where HSE06 gives 4.2.", "As the Fermi level rises through the gap, the defect's charge goes from +2 to +1, then 0. (+2/+1) lies 0.33 eV above the valence-band top and 2.61 eV below the conduction-band bottom. (+1/0) lies 2.45 eV above the valence-band top and 0.49 eV below the conduction-band bottom. No negative state was found to be stable in the gap.", "Counting from the valence-band top, the study from r²SCAN's energies, in HSE06's gap of 1.9 eV, has (+2/+1) at 0.82 eV; (+1/0) at 1.54 eV. That puts (+2/+1) 1.10 eV and (+1/0) 0.38 eV below HSE06's conduction-band bottom.", "At a charge of +2, it has 5 O at 1.96 to 2.31 Å, where Zn had 4 O at 1.87 to 2.21 Å (of which 1 O is now 3.26 Å away), and lies 1.0 Å off the site. At a charge of +1, with three unpaired electrons and 49% of the atoms' spin on one Pd, it has 5 O at 1.98 to 2.34 Å, where Zn had 4 O at 1.87 to 2.21 Å. At a charge of 0, it has 4 O at 1.95 to 2.32 Å, where Zn had 4 O at 1.87 to 2.21 Å (of which 1 O is now 2.46 Å away), and lies 0.5 Å off the site.", "At a charge of +2, DD-RSH-CAM leaves a force of 1.5 eV/Å, net of any in the perfect cell, on an atom, so that state might gain up to some tenths of an eV by relaxing.", "Where Pd has a partly filled d or f shell, its levels are less sure, since its structures and spins come from semilocal functionals, and a hybrid too can misplace such a shell. No run was made at a negative charge, since the search stops where PBEsol shows no level of the defect's own for more electrons, so such a state isn't ruled out.", "In r²SCAN another spin lay about as low at a charge of +1. The hybrid may not have been run with that spin, so such a charge may be more stable than it seems here."], "on_the_method": {"known_error": "This sort of defect wasn't checked systematically, but donors' levels deeper than 0.1 eV were 0.4 eV from measured ones on average, and anion vacancies' 0.2 eV."}}, "run_times": {"this_property": ["Our DFT code, r²SCAN DFPT permittivity and Born charges with their ground state (18 atoms, 120 k-points, further k-points of its own for the field's response): 63 s on 16 vCPUs (Intel Xeon).", "Our DFT code, RPA@r²SCAN dielectric matrix at one q-point with its ground state (18 atoms, 3 k-points, 999 empty bands, 150 eV screening cutoff): 30 s on 16 vCPUs (Intel Xeon).", "Our DFT code, DD-RSH-CAM single point (18 atoms, 80 k-points): 4.2 min on 16 vCPUs (Intel Xeon).", "Our DFT code, DD-RSH-CAM's screened stand-in single point with band energies (18 atoms, 80 k-points, bands at 4 k-points): 4.7 min on 16 vCPUs (Intel Xeon).", "Our DFT code, r²SCAN single point (18 atoms, 81 k-points): 49 s on 4 vCPUs (Intel Xeon).", "Our DFT code, HSE06 single point with band energies (18 atoms, 80 k-points, bands at 4 k-points): 2.2 min on 16 vCPUs (AMD EPYC).", "Our DFT code, r²SCAN single point with band energies (18 atoms, 80 k-points, bands at 4 k-points): 23 s on 4 vCPUs (Intel Xeon).", "Our DFT code, r²SCAN DFPT Γ-point phonons, permittivity and Born charges with their ground state (18 atoms, 120 k-points, further k-points of its own for the field's response): 76 s on 16 vCPUs (AMD EPYC).", "pydefect, finite-size charge corrections, 20 runs: 2 to 3 s each on 4 vCPUs, summing to 43 s.", "Its runs, timed or not, include those on the perfect crystal, and the semilocal search for the defect's structures."]}}